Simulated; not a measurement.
{"formula": "YIrAs", "space_group": "P-62m", "property": "Mössbauer parameters", "of": {"nucleus": "193Ir"}, "method": {"name": "r²SCAN", "program": "dft", "known_error": "These runs use's own PAW data, which differ from the ground state's."}, "notes": ["Spin–orbit coupling is left out, which can move the gradients at and beside Ir. In our tests it moved some heavy elements' by next to nothing, and Bi's in Bi₂Se₃ by over half."], "caution": "The crystal's structure or ground state is in some doubt; see the notes after the results.", "structure": {"cell": {"a": 6.719, "c": 4.201}, "sites": [["Y", "3f", 0.4206, 0, 0], ["Ir", "3g", 0.76, 0, 0.5], ["As", "1a", 0, 0, 0], ["As", "2d", "1/3", "2/3", 0.5]], "relaxed_in": "r²SCAN", "starting_structure": "a calculated one from the Alexandria database"}, "values": {"sites": {"Ir": {"isomer_shift_mm_per_s": -0.73, "quadrupole_splitting_mm_per_s": -1.02, "Vzz_1e21_V_per_m2": -6.59, "asymmetry": 0.12, "Vzz_axis": "along c"}}}, "ground_state": {"method": "r²SCAN", "program": "dft", "energy_above_hull_meV_per_atom": 120, "magnetic_order": "none"}, "notes_on_the_results": {"notes": ["The parameters are for atoms at rest. Velocities are for the γ ray of 73 keV. The splitting has the sign of eQVzz, for the ground level's tabulated quadrupole moment Q of +751 mb (Stone, IAEA, INDC(NDS)-0833, 2021).", "By Löwdin's projections in the DFT code, Ir's d orbitals hold 8.11 electrons, and dxy + dx²−y² − (dxz + dyz)/2 − dz² is −0.26, with z along the axis of Vzz. These counts move charge from anions to cations, so they compare only between sites with like neighbours, and to about 0.03 electron. A positive imbalance makes Vzz more positive, but uneven p orbitals, which aren't counted, often outweigh it.", "The isomer shift is against Ir metal, from the density at the nucleus by a straight line that is fitted to the measured shifts of 7 sites. So few sites make the known error itself unsure, and five of them are complex ions, which we calculated in salts of our own choice.", "The remaining notes are on the crystal's structure and ground state.", "Another structure of this formula, one built by analogy with a form of LaIrAs, in space group I4_1md, lies 23 meV per atom below the crystal."]}, "run_times": {"this_property": ["r²SCAN single point with electric field gradients (9 atoms, 2,880 k-points): 73 s on 4 vCPUs (Intel Xeon).", "r²SCAN single point with electric field gradients on a coarser k-mesh as a check (9 atoms, 1,500 k-points): 81 s on 4 vCPUs (Intel Xeon).", "r²SCAN single point (9 atoms, 768 k-points): 30 s on 4 vCPUs (AMD EPYC).", "Together these used 12 vCPU-minutes."]}}